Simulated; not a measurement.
{"formula": "RbCrUO6", "space_group": "P2_1/c", "property": "effective masses", "method": {"name": "r²SCAN+U without spin–orbit coupling or phonons, as the bare bands' conductivity masses, averaged over each edge's carriers at 300 K", "program": "The DFT code and BoltzTraP2 26.3.1"}, "notes": ["A carrier's mass is the harmonic mean over directions.", "The distance to the next band is the least at one k-point, among the states within 0.1 eV of the edge.", "The moments are held in their order, which a real crystal may have lost at 300 K. Another order, even of nearly the same energy, can halve or double a heavy mass.", "Values are capped at 50 mₑ. A heavier mass is only rough, and the interpolation's noise can make it far too light.", "These masses can depend strongly on the U, and with the same U two codes differed by a quarter in one of our tests. Real carriers in such a crystal may hop as small polarons, which are left out.", "In reality an actinide's 5f bands are much changed by spin–orbit coupling and by correlation, which are left out, so the figures for any edge that is made of them are only a rough guide.", "Coordinates of k are in the reciprocal axes of the conventional cell.", "The remaining notes are on the crystal's structure and ground state.", "In our tests on oxides, the gap in r²SCAN with a U missed measured ones by 0.5 eV on average, and was about as often too wide as too narrow.", "With spin–orbit coupling a gap in r²SCAN+U is usually too narrow, so it needn't be nearer the real one than the gap without.", "r²SCAN+U can choose the wrong magnetic order, or give one to a crystal that really has none."], "caution": "Some of these results are doubtful; see the notes after them.", "values": {"electron_mass_mₑ": 49, "electron_masses_by_direction_mₑ": {"along b": 18, "at 16° from [10−1]": "over 50", "at 8° from [101]": "over 50"}, "electron_density_of_states_mass_mₑ": 19, "effective_density_of_conduction_states_at_300_K_per_cm3": 2.1e+21, "conduction_bottom_at": "zone-boundary point k = (0.5, 0.5, −0.5)", "distance_to_the_next_conduction_band_of_its_spin_eV": 0.02, "hole_mass_mₑ": 43, "hole_masses_by_direction_mₑ": {"along b": 19, "along c": "over 50", "normal to the bc plane": "over 50"}, "hole_density_of_states_mass_mₑ": 17, "effective_density_of_valence_states_at_300_K_per_cm3": 1.7e+21, "valence_top_at": "zone-boundary point k = (0, 0, 0.5)", "distance_to_the_next_valence_band_of_its_spin_eV": 0.21}, "structure": {"cell": {"a": 6.979, "b": 8.331, "c": 10.511, "beta": 105.92}, "sites": [["Rb", "4e", 0.0394, 0.2364, 0.3617], ["Cr", "4e", 0.3849, 0.8578, 0.4441], ["U", "4e", 0.4863, 0.0199, 0.1774], ["O", "4e", 0.1552, 0.6306, 0.9331], ["O", "4e", 0.2221, 0.0617, 0.1204], ["O", "4e", 0.2503, 0.0219, 0.7614], ["O", "4e", 0.4178, 0.7092, 0.7865], ["O", "4e", 0.4592, 0.0611, 0.3957], ["O", "4e", 0.4705, 0.6592, 0.5068]], "relaxed_in": "r²SCAN+U (U = 1 eV on Cr and 1 eV on uranium)", "starting_structure": "a measured one from the Crystallography Open Database"}, "ground_state": {"method": "r²SCAN+U", "program": "dft", "energy_above_hull_meV_per_atom": 0, "magnetic_order": "antiferromagnetic"}, "notes_on_the_results": {"notes": ["Electrons, whose edge lies at the zone-boundary point k = (0.5, 0.5, −0.5): 18.0 mₑ along b, 260 at 16° from [10−1] and 450 at 8° from [101], with a harmonic mean of 48.8. Their density-of-states mass, with all bands and valleys, is 19.4 mₑ. At the edge's own wavevector, the next band of its spin lies 0.13 eV higher. Among the states within 0.1 eV of the edge, that vertical distance falls to about 0.02 eV.", "Holes, whose edge lies at the zone-boundary point k = (0, 0, 0.5): 18.6 mₑ along b, 63 along c and 6700 normal to the bc plane, with a harmonic mean of 42.9. Their density-of-states mass, with all bands and valleys, is 16.7 mₑ. At the edge's own wavevector, the next band of its spin lies 0.27 eV lower. Among the states within 0.1 eV of the edge, that vertical distance falls to about 0.21 eV.", "HSE06 puts the conduction bottom at zone-boundary point k = (0, 0.5, 0.5), so the electrons' masses may differ from these.", "HSE06 puts the valence top at zone-boundary point k = (0, 0.5, 0.5), so the holes' masses may differ from these.", "The gap of these bands, 1.93 eV, is well under HSE06's, 3.51, but HSE06 can overstate the gaps of such compounds, so either may be the nearer.", "The remaining notes are on the crystal's structure and ground state.", "One compound that might be among its lowest competing phases, Rb₂Cr₂U₂O₁₇ (space group P2_1/c, with 92 atoms in its primitive cell), went uncalculated, so the energy above the hull may be too low.", "The ground state's band edges weren't searched for again with spin–orbit coupling, so its gap with that may be too wide."], "on_the_method": {"known_error": "We have no test on magnets or on bands as narrow as its electrons' and holes', whose masses depend strongly on the functional and the U, and whose real carriers often hop as small polarons."}}, "run_times": {"this_property": ["r²SCAN+U single point with band energies, 7 runs (36 atoms, 72 k-points, spin-polarised): from 2.0 min (bands at 1 k-point) to 7.2 min (bands at 160 k-points) on 16 vCPUs (AMD EPYC), summing to 34 min.", "BoltzTraP2, band interpolation and Boltzmann transport (36 atoms, 28 bands, 275 irreducible k-points): 7 s on 4 vCPUs (AMD EPYC).", "Together these used 9.0 vCPU-hours."]}}